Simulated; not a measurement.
{"formula": "KNiCoCl6", "space_group": "P312", "property": "band gap", "method": {"name": "HSE06, without phonons or spin–orbit coupling", "program": "dft", "known_error": "In our tests on 44 magnetic insulators of 3d metals, HSE06 missed the measured gap, mostly an edge of absorption, by 0.7 eV on average, and was usually too wide."}, "notes": ["The least direct gap is taken within one spin.", "If this gap lies between the filled and the empty d levels of Co, HSE06 may overstate it, since in pyrite it sets such levels over 1 eV farther apart than GW does (Zhang and Jiang, 2021, Front. Chem. 9, 747972).", "HSE06's band edges were sought on its k-mesh, at points where the ground state's bands lie at or near their edges, and where its own levels pointed to a narrower gap. So a place that symmetry doesn't fix is usually taken from those bands, and is only rough.", "Excitations within a partly filled d shell can absorb light far below this gap.", "Coordinates of k are in the reciprocal axes of the conventional cell.", "The remaining notes are on the crystal's structure and ground state.", "r²SCAN+U+rVV10 can choose the wrong magnetic order, or give one to a crystal that really has none."], "caution": "The crystal's structure or ground state is in some doubt; see the notes after the results.", "values": {"band_gap_eV": 3.24, "gap_type": "between opposite spins", "valence_top_at": "near k = (0, 0, 0.25)", "conduction_bottom_at": "L", "least_direct_gap_eV": 3.3, "least_direct_gap_at": "near k = (0.64, −0.32, 0.06)", "sizes_of_the_largest_moments_within_atomic_spheres_μB": {"Ni": 1.69}}, "structure": {"cell": {"a": 6.047, "c": 6.899}, "sites": [["K", "1a", 0, 0, 0], ["Ni", "1d", "1/3", "2/3", 0.5], ["Co", "1f", "2/3", "1/3", 0.5], ["Cl", "6l", 0.3721, 0.0151, 0.6905]], "relaxed_in": "r²SCAN+U+rVV10 (U = 2.4 eV on Ni and 2.3 eV on Co)", "starting_structure": "a calculated one from the Alexandria database"}, "ground_state": {"method": "r²SCAN+U+rVV10", "program": "dft", "energy_above_hull_meV_per_atom": 76, "band_gap_eV": 2.16, "magnetic_order": "ferromagnetic", "kind_of_order_is_decided_in_this_method": false}, "notes_on_the_results": {"notes": ["The valence top is in the majority spin, and the conduction bottom in the other.", "The remaining notes are on the crystal's structure and ground state.", "The magnetic order is undecided, since the lowest states are too close to rank with confidence."]}, "run_times": {"this_property": ["HSE06 single point with band energies (9 atoms, 36 k-points, bands at 6 k-points, spin-polarised): 1.8 min on 16 vCPUs (Intel Xeon)."]}}